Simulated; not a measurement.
{"formula": "SrFeIrP2", "space_group": "I-4m2", "property": "magnetic moments under pressure", "method": {"name": "r²SCAN, from cells of slightly less and more volume with the shape and atoms relaxed, at 0 K", "program": "dft", "known_error": "In our tests of r²SCAN on three strongly magnetic metals, the net moment's fall with pressure was within 12% of the measured one in two of them, but three times too small in YFe₂, and in 29 crystals whose d ln m/d ln V was 1 or more, another meta-GGA found no magnetic order in half, and typically differed by a factor of two in the rest."}, "notes": ["The values leave out spin–orbit coupling.", "The remaining notes are on the crystal's structure and ground state.", "r²SCAN puts the magnetic metals Cr, Fe and Co too low in energy beside many of their compounds, so one that has been made can seem unstable, most of all where that element is among its competing phases.", "r²SCAN can give a metal moments that are too large, or that the real one lacks, and can choose the wrong order."], "caution": "Some of these results are doubtful; see the notes after them.", "values": {"log_moment_slope_with_log_volume": 1.69, "hydrostatic_bulk_modulus_GPa": 77.8}, "structure": {"cell": {"a": 3.95, "c": 11.642}, "sites": [["Sr", "2a", 0, 0, 0], ["Fe", "2c", 0, 0.5, 0.25], ["Ir", "2d", 0, 0.5, 0.75], ["P", "4e", 0, 0, 0.3527]], "relaxed_in": "r²SCAN", "starting_structure": "a calculated one from the Alexandria database"}, "ground_state": {"method": "r²SCAN", "program": "dft", "energy_above_hull_meV_per_atom": 74, "magnetic_order": "antiferromagnetic"}, "notes_on_the_results": {"notes": ["With 2% less and more volume (steps of 0.02 in ln V), and the shape and atoms relaxed, in the same magnetic order, the pressure changes by +1.59 and −1.52 GPa, which is a bulk modulus of 77.8 GPa. Each 1% of volume changes a by 0.26% and c by 0.47%.", "The integral of the spin density's size, which is 0.55 μB per atom, changes by −3.87% when squeezed and by +2.88% when stretched, so d ln m/d ln V is 1.69.", "Its elastic constants didn't settle whether the structure is mechanically stable, and these results are for it with its symmetry kept.", "The remaining notes are on the crystal's structure and ground state.", "In its magnetic order, a distortion strains the crystal by up to 0.5%, which is averaged out in the structure that is given."]}, "run_times": {"this_property": ["r²SCAN relaxation in a fixed cell, 8 runs (10 atoms, 504 k-points, spin-polarised): from 17 s (1 step) to 39 s (3 steps) on 16 vCPUs, summing to 3.6 min."]}}